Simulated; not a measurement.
{"formula": "NiHf2S4", "space_group": "Cm", "property": "band gap under pressure", "method": {"name": "r²SCAN, from cells of slightly less and more volume with the shape and atoms relaxed, at 0 K", "program": "dft", "known_error": "In our tests of r²SCAN on nine mostly stiff crystals without moments, the gap's dE/d ln V was on average 1.0 eV from the measured one and its dE/dP 7 meV per GPa, though a soft crystal's error per GPa can be many times that."}, "notes": ["The slopes leave out spin–orbit coupling, which can change them."], "caution": "The crystal's structure or ground state is in some doubt; see the notes after the results.", "structure": {"cell": {"a": 13.202, "b": 3.657, "c": 6.251, "beta": 118.33}, "sites": [["Ni", "2a", 0, 0, 0], ["Hf", "2a", 0.1776, 0, 0.5025], ["Hf", "2a", 0.6718, 0, 0.0093], ["S", "2a", 0.0508, 0, 0.7089], ["S", "2a", 0.3012, 0, 0.2972], ["S", "2a", 0.5464, 0, 0.2173], ["S", "2a", 0.8017, 0, 0.798]], "relaxed_in": "r²SCAN", "starting_structure": "a guess, made by putting other elements into another crystal's structure, and relaxing or resizing it with learned potentials"}, "values": {"gap_slope_with_pressure_meV_per_GPa": -24.1, "gap_slope_with_log_volume_eV": 1.89, "least_direct_gap_slope_with_log_volume_eV": 1.46, "hydrostatic_bulk_modulus_GPa": 78.5}, "ground_state": {"method": "r²SCAN", "program": "dft", "energy_above_hull_meV_per_atom": 13, "band_gap_eV": 0.29, "band_gap_with_spin_orbit_eV": 0.28, "magnetic_order": "none"}, "notes_on_the_results": {"notes": ["With 1% less and more volume (steps of 0.01 in ln V), and the shape and atoms relaxed, the pressure changes by +0.81 and −0.76 GPa, which is a bulk modulus of 78.5 GPa. Each 1% of volume changes a by 0.44%, b by 0.26% and c by 0.28%, and the angles too.", "The r²SCAN gap changes by −20 meV when squeezed and by +18 meV when stretched, so dE/d ln V is 1.89 eV and dE/dP is −24.1 meV per GPa.", "The least direct gap changes by −15 meV when squeezed and by +14 meV when stretched, so its dE/d ln V is 1.46 eV and its dE/dP is −18.6 meV per GPa.", "The remaining notes are on the crystal's structure and ground state.", "In r²SCAN, a gap as narrow as this crystal's is often half the real one, or less."]}, "run_times": {"this_property": ["r²SCAN relaxation in a fixed cell, 7 runs (7 atoms, 288 k-points): from 11 s (1 step) to 34 s (5 steps) on 16 vCPUs (AMD EPYC), summing to 2.4 min.", "r²SCAN single point with band energies, 3 runs (7 atoms, 200 k-points): from 12 s to 13 s (both of those: bands at 241 k-points) on 16 vCPUs (AMD EPYC), summing to 38 s.", "Together these used 48 vCPU-minutes."]}}